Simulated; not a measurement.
{"step": "MoO2F2* + SiH3* → MoO2F* + SiH3F*", "face": "Mo(110)", "about": "Part of a network of reactions for the thermal atomic layer deposition of Mo on itself. The slab was cut from the crystal at rev-vdW-DF2's lattice (a = 3.149 Å), and is 6.7 Å thick, with its lowest 50% of atoms held. In rev-vdW-DF2's tests of this slab with Cl, CO and an adatom, a finer k-mesh than the energies' moved an energy of adsorption by up to 0.03 eV (1.5%), a wider cell (where the site was the same) by 0.02 eV (0.8%), and more held layers by 0.02 eV (0.9%), where the percentages are of those energies' mean size. ", "method": "Plane-wave PAW DFT in our DFT code. rev-vdW-DF2 made the structures and vibrations, from starts that learned potentials proposed, and r²SCAN+rVV10, optB88-vdW and RPBE are single points on those structures. optB88-vdW is close kin to rev-vdW-DF2, so their agreement shows little, and RPBE has no dispersion, so it binds large fragments too weakly. A star marks what is adsorbed. Each fragment is alone in its cell on a clean face, where a film that grows is crowded and rough. Energies are electronic, with no zero-point energy unless they say so. The slab is Mo64, with its lowest 32 atoms held, in a cell of 1.12 nm² by 22.5 Å, with a dipole correction. Its k-mesh is 2×2 shifted for structures and 3×3 for energies, which are extrapolated from a Gaussian smearing of 0.2 eV. Each energy had a search for lower electronic states. rev-vdW-DF2's also tested for a magnet, and the other methods have spin only where it found one. Wavenumbers are with the slab held still, so by the reduced mass the stretch of a bond to one of its atoms is too low, by up to about half where that atom is much the lighter. Reactants and products are each at their lowest found, and apart, from runs that aren't among those timed here. For a metal complex that any cycle doses, a whole silane, H2, O2, O3 and N2O, that is only among the forms in which it lands from the gas. Atoms count as bonded within 1.22 times the sum of their covalent radii plus 0.1 Å, and hollows of different stacking aren't told apart.", "search": "The learned potential PET-MAD began 36 scans and 80 guesses with the bonds half made, and refined the lowest, which it also tried at 24 other places. Another learned potential climbed from 32 copies of the lowest tops. DFT tried 2 of the lowest paths, and a lower one may exist. Moves between sites and conformers are taken to be faster than the step. One calculator jumped between all these structures, which is the likely cause of any warning on its trajectory's energy.", "known_errors": ["Against 15 barriers of small molecules on Ru, Rh, Ir and NiAl, derived from measurements (three are those of functionals that match molecular beams, one of them RPBE), the mean absolute error was 0.41 eV (46% of the mean size) in rev-vdW-DF2, 0.50 (55%) in r²SCAN+rVV10, 0.35 (39%) in optB88-vdW and 0.16 (18%) in RPBE. On average rev-vdW-DF2 put the 7 from the gas 0.56 eV (77%) too low, the 5 splittings on the surface 0.29 eV (31%) too low and the 3 recombinations 0.28 eV (22%) too high. In rev-vdW-DF2, 29 differences between them of over 0.2 eV (0.87 on average) were 58% off, and 86% had the right sign. So rev-vdW-DF2 missed our pass mark (0.2 eV and 25%, with differences under 50% off and 85% right in sign). RPBE met it. Trends between faces are barely tested. No measured case had a halogen, a precursor or a large ligand, or was on Mo or a silicide.", "In all 26 whole reactions that were checked against tabulated enthalpies (of metal halides, carbonyls and RuO₄), all four methods put the way from the gaseous precursor to the film too far uphill, by a mean 1.6 to 1.9 eV a molecule (47% to 57% of the mean size). Their spread doesn't show this error, and how it's shared among the steps is unknown.", "A random 162 steps were searched again on PET-MAD alone, about three times as hard and from another seed. In rev-vdW-DF2 its top was over 0.1 eV lower (about 14% of a typical barrier) in 24, and that much higher in 11. Only 10 of the lower ones were converged saddles that lead to the products, and those were at most 0.5 eV lower.", "As a test of the program alone, VASP made r²SCAN+rVV10 single points on the same structures for 1099 steps of smaller fragments without spin. Its barriers differed from our DFT code's by a mean 0.004 eV (0.6% of their mean size), and by at most 0.03."], "outcome": "On the lowest proposed path DFT couldn't converge this step's saddle, so the barrier is only an estimate, which may be too high or too low. The top is no stationary point: DFT relaxed it with its reacting coordinates held where PET-MAD's path was highest, and with springs on any other bond within the adsorbate that was about to part. Its distances from the slab were held too, as a first relaxation slid away from that point or was otherwise unsound. ", "reaction_energy_eV": {"rev-vdW-DF2": -0.45, "r²SCAN+rVV10": -0.53, "optB88-vdW": -0.4, "RPBE": -0.47, "range": "0.13 eV, 28% of their mean size (0.13 eV without RPBE)", "signs": "agree"}, "in_rev-vdW-DF2": {"apart": {"MoO2F2*": "Mo to 4 Mo; O to 3 Mo (×2)", "SiH3*": "Si to 3 Mo; H to 1 Mo (×2)", "MoO2F*": "Mo to 4 Mo; O to 3 Mo (×2)", "SiH3F*": "Si to 3 Mo; H to 1 Mo (×3)"}, "at_the_top": {"bonds_to_the_slab_Å": {"Mo1–Mo(s)": [2.56, 2.6, 2.72, 3.08], "F3–Mo(s)": [2.33], "O4–Mo(s)": [2.07, 2.08, 2.18], "O5–Mo(s)": [2.09, 2.13, 2.36], "Si6–Mo(s)": [2.44, 2.51, 2.81, 3.01], "H7–Mo(s)": [1.81], "H9–Mo(s)": [1.83]}, "own_bonds_Å": {"Mo1–F2": 1.89, "Mo1–F3": 2.25, "Mo1–O4": 2.06, "Mo1–O5": 2.08, "F3–Si6": 2.13, "Si6–H7": 1.76, "Si6–H8": 1.49, "Si6–H9": 1.74}, "bader_charge_e": -2.43, "bader_charges_e": {"Mo1": 1.33, "F2": -0.63, "F3": -0.76, "O4": -1.09, "O5": -1.09, "Si6": 1.37, "H7": -0.46, "H8": -0.61, "H9": -0.49}, "work_function_eV": {"clean": 4.84, "with_it": 5.16}, "d_band_centre_of_the_bonded_atoms_when_clean_eV": -0.21, "largest_move_of_a_slab_atom_Å": 0.18, "wavenumbers_cm-1": "202i 62 94 126 133 162 180 193 206 270 304 325 348 349 357 436 472 491 507 614 639 670 894 1012 1529 1596 2175", "structure_Å": "Mo1 0.00 0.00 1.99; F2 1.10 0.32 3.50; F3 -1.46 1.63 2.48; O4 -1.88 -0.52 1.32; O5 0.61 -1.92 1.48; Si6 -3.26 2.64 1.96; H7 -2.11 3.96 1.81; H8 -3.52 2.84 3.41; H9 -4.09 1.11 1.88; Mo(s) -0.67 -1.35 -0.13; Mo(s) -1.54 1.31 0.17; Mo(s) 2.10 -1.31 0.15; Mo(s) 1.13 1.26 0.06; Mo(s) -3.40 -1.21 0.07; Mo(s) 0.28 -3.79 0.08; Mo(s) -4.35 1.37 0.09; Mo(s) -5.22 3.91 0.06; Mo(s) -2.49 3.95 0.05"}}, "run_times": ["a search for a fragment's poses with the learned potential PET-MAD (69 atoms): 888 s on 16 vCPUs (AMD EPYC).", "a search for a step's saddles with the learned potential PET-MAD (73 atoms): 1,628 s on 16 vCPUs (AMD EPYC).", "rev-vdW-DF2 search for a saddle and its ends in our DFT code, with the learned potential PET-MAD choosing the steps, 3 runs (73 atoms): 1,006 to 4,518 s each on 16 vCPUs (AMD EPYC).", "rev-vdW-DF2 relaxation of a slab in our DFT code (64 atoms): 29 s on 16 vCPUs (AMD EPYC).", "rev-vdW-DF2 single point on a slab in our DFT code, with a search for lower electronic states, 3 runs (64 to 73 atoms): 19 to 250 s each on 16 vCPUs (AMD EPYC).", "r²SCAN+rVV10 single point on a slab in our DFT code, with a search for lower electronic states, 2 runs (64 to 73 atoms): 123 to 269 s each on 16 vCPUs (AMD EPYC).", "optB88-vdW single point on a slab in our DFT code, with a search for lower electronic states, 2 runs (64 to 73 atoms): 37 to 55 s each on 16 vCPUs (AMD EPYC).", "RPBE single point on a slab in our DFT code, with a search for lower electronic states, 2 runs (64 to 73 atoms): 32 to 102 s each on 16 vCPUs (AMD EPYC, Intel Xeon).", "searches for saddles and their ends with a learned potential, and not DFT (73 atoms): 9 s on one shared H100.", "rev-vdW-DF2 relaxation of a held top in our DFT code, with the learned potential PET-MAD choosing the steps (73 atoms): 84 s on 16 vCPUs (AMD EPYC).", "rev-vdW-DF2 force constants of an adsorbate by finite differences in our DFT code, 2 runs (73 atoms): 396 to 527 s each on 16 vCPUs (AMD EPYC)."]}